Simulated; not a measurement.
{"formula": "Cd2OSe", "space_group": "I-42d", "property": "quasiparticle band gap", "method": {"name": "G₀W₀ from HSE06, without phonons or spin–orbit coupling, but for the values that name the coupling", "program": "dft", "known_error": "In our tests on six crystals whose gaps in r²SCAN are too narrow to start from, G₀W₀ from HSE06 without spin–orbit coupling was 0.1 to 0.5 eV wider than the measured gap."}, "notes": ["For the gap with spin–orbit coupling, each band edge is moved as the coupling moves it in r²SCAN.", "The DFT code gives the quasiparticle levels, and our own scripts extrapolate them in plane waves and k-points and interpolate them onto a denser mesh of k-points."], "structure": {"cell": {"a": 5.609, "c": 10.962}, "sites": [["Cd", "8d", 0.1815, 0.25, 0.125], ["O", "4a", 0, 0, 0], ["Se", "4b", 0, 0, 0.5]], "relaxed_in": "r²SCAN", "starting_structure": "a calculated one from the Alexandria database"}, "values": {"band_gap_eV": 1.26, "gap_type": "direct", "valence_top_at": "Γ", "conduction_bottom_at": "Γ", "least_direct_gap_eV": 1.26, "numerical_error_eV": 0.08, "quasiparticle_weight_at_valence_top": 0.75, "quasiparticle_weight_at_conduction_bottom": 0.8, "gap_between_the_same_states_in_HSE06_eV": 0.84, "gap_between_the_same_states_with_bare_exchange_eV": 6.3, "band_gap_with_spin_orbit_eV": 1.24, "least_direct_gap_with_spin_orbit_eV": 1.24}, "ground_state": {"method": "r²SCAN", "program": "dft", "energy_above_hull_meV_per_atom": 84, "band_gap_eV": 0.29, "magnetic_order": "none"}, "notes_on_the_results": {"notes": ["On 75 k-points, with the screening and the empty bands cut off at 100 eV, G₀W₀'s gap is an unconverged 0.98 eV. Extrapolating the mesh, from 32 and 75 points, changes that by +0.07 eV. Extrapolating the basis, by runs with harder PAW files and cutoffs of up to 260 eV on a coarser mesh, and by a remainder that is fitted to higher cutoffs in small cells, changes it by +0.21 eV. The numerical error is about ±0.08 eV, mostly from the k-mesh.", "With the coupling, r²SCAN's least direct gap is 0.27 eV. Its bands are taken not to be inverted, since the states on the gap's two sides don't exchange their weights on the elements."]}, "run_times": {"this_property": ["G₀W₀@HSE06 quasiparticle energies with their ground state, 2 runs (8 atoms, 454 bands, 100 eV screening cutoff): 20 s (4 k-points) and 94 s (32 k-points) on 4 vCPUs (AMD EPYC).", "G₀W₀@HSE06 quasiparticle energies with their ground state, 4 runs (8 atoms): from 19 s (4 k-points, 892 bands, 165 eV screening cutoff) to 50 s (75 k-points, 454 bands, 100 eV screening cutoff) on 16 vCPUs (AMD EPYC), summing to 2.3 min.", "r²SCAN single point with band energies, 2 runs (8 atoms): 11 s (5×5×5 k-mesh, bands at 8 k-points) and 12 s (147 k-points, bands at 11 k-points) on 4 vCPUs (AMD EPYC).", "r²SCAN+SOC single point with band energies (8 atoms, 5×5×5 k-mesh, with a search for the band edges over many further k-points): 12 s on 16 vCPUs (AMD EPYC).", "r²SCAN+SOC single point with band energies (8 atoms, 5×5×5 k-mesh, bands at 8 k-points): 28 s on 4 vCPUs (AMD EPYC).", "Together these used 50 vCPU-minutes."]}}